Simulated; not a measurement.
{"formula": "CsRbWF6", "space_group": "P-31c", "property": "relaxed structure and formation energy", "method": {"name": "r²SCAN+U (U = 3 eV on W)", "program": "dft", "known_error": "On oxides and halides with a U in our tests, it missed measured formation enthalpies by 0.03 eV per atom and volumes by 1% on average. Its competing phases and elements may have used any of our builds. Put on one zero, their energies agreed within 0.13 meV per atom in nine of ten, but about one magnetic run in fifty ended in another state."}, "notes": ["The values with spin–orbit coupling rest on a further run, with no atom moved and the spins started along c. All the others leave it out.", "The hull is built from a list of measured and predicted phases of these elements, in the same method. Most of those were relaxed by a learned potential and then loosely by DFT, which in a few left the potential's cell as it was.", "The energies of the metals with a U, and of O₂, F₂ and Cl₂, each have a shift that is fitted to measured formation enthalpies.", "In our tests on fluorides of Cr and Co, the method favoured the metal's higher valence by about 0.2 eV per metal atom, which bears on the energy above the hull.", "The formation energy is relative to bcc Cs, bcc Rb, W's fitted energy and F₂'s fitted energy.", "Our list of phases has no other structure of this formula, so none was compared.", "The formation energy isn't corrected for spin–orbit coupling.", "The gap in r²SCAN+U may be too narrow, but a U on Mo or W can also open a gap in a crystal that is really a metal.", "The magnetic orders were compared without spin–orbit coupling, which is strong on W, and can change which is lowest.", "r²SCAN+U can choose the wrong magnetic order, or give one to a crystal that really has none."], "caution": "Some of these results are doubtful; see the notes after them.", "structure": {"cell": {"a": 6.647, "c": 10.834}, "sites": [["Cs", "2b", 0, 0, 0], ["Rb", "2c", "1/3", "2/3", 0.25], ["W", "2d", "2/3", "1/3", 0.25], ["F", "12i", 0.0893, 0.4239, 0.6441]], "relaxed_in": "r²SCAN+U (U = 3 eV on W)", "before_relaxation": {"source": "a calculated one from the Alexandria database", "space_group": "P-31c", "cell": {"a": 6.835, "c": 10.272}, "sites": [["Cs", "2b", 0, 0, 0], ["Rb", "2c", "1/3", "2/3", 0.25], ["W", "2d", "2/3", "1/3", 0.25], ["F", "12i", 0.0888, 0.4243, 0.6379]]}}, "values": {"formation_energy_eV_per_atom": -2.928, "energy_above_hull_meV_per_atom": 52, "band_gap_eV": 2.31, "gap_is_direct": true, "least_direct_gap_eV": 2.31, "density_g_per_cm3": 4.14, "volume_Å3_per_atom": 23.03, "magnetic_order": "ferromagnetic", "kind_of_order_is_decided_in_this_method": false, "net_moment_μB_per_formula_unit": 2.0, "band_gap_with_spin_orbit_eV": 2.23, "dimensions_of_bonding": 3, "is_polar": false, "nearest_neighbours_Å": {"W–F": 1.98, "Rb–F": 2.81, "Cs–F": 3.01}, "neighbours": {"Cs": "6 F at 3.01 Å [CsF₆ octahedron, angles 84 to 96°]", "Rb": "6 F at 2.81 Å", "W": "6 F at 1.98 Å [WF₆ octahedron]", "F": "1 W at 1.98 Å, 1 Rb at 2.81 Å and 1 Cs at 3.01 Å"}, "shortest_distances_of_other_pairs_Å": {"Rb–W": 3.84}, "lowest_mixture_of_other_formulas": [{"formula": "Cs2WF6", "space_group": "P-3m1", "share_of_atoms": 0.5, "formation_energy_eV_per_atom": -2.988, "structure_is_from": "our own calculations"}, {"formula": "Rb2WF6", "space_group": "P-3m1", "share_of_atoms": 0.5, "formation_energy_eV_per_atom": -2.972, "structure_is_from": "our own calculations"}], "energy_above_that_mixture_meV_per_atom": 52}, "notes_on_the_results": {"notes": ["DFT reaches this structure both by itself and after a learned potential has taken the relaxation's first steps. No distortion of lower symmetry was looked for, except any that an order of spins or orbitals brings, so the crystal may be unstable against one.", "The lowest orders that were compared lie within 1 meV per magnetic atom of each other, so in this method the crystal would order only below about 10 K, if at all, unless other pairs of spins couple more strongly.", "The magnetic order is undecided, since the lowest states are too close to rank with confidence.", "The gap depends on the order: in r²SCAN+U and on the same k-points, another state, with opposed spins and no net moment, has a gap that is 0.06 eV wider.", "Occupations of the d shells' natural orbitals, out of 1 for each spin, with U = 3 eV on W: W, majority 0.98 × 2, 0.27 × 2, 0.19 and minority 0.25 × 2, 0.16, 0.14 × 2.", "The electrons with a U may settle in several states, and this is the lowest that a search found in this cell.", "The band gap is direct, at Γ. Both edges of the gap belong to the majority spin."]}, "run_times": {"relaxation_and_ground_state": ["The learned potential PET-MAD, first guess at the structure, which DFT may not use (18 atoms): 22 s on 4 vCPUs (AMD EPYC).", "r²SCAN+U single point, 9 runs (18 atoms, spin-polarised): from 16 s (18 k-points, light settings) to 28 s (24 k-points, light settings) on 4 vCPUs (Intel Xeon), summing to 3.1 min.", "r²SCAN+U single point, 6 runs (spin-polarised): from 10 s (36 atoms, 12 k-points, light settings) to 39 s (18 atoms, 144 k-points) on 16 vCPUs (Intel Xeon), summing to 1.9 min.", "r²SCAN+U search for the lowest filling of the orbitals, 3 runs (18 atoms, 12 k-points, spin-polarised, light settings): 23 s to 1.8 min each on 4 vCPUs (Intel Xeon), summing to 3.6 min.", "r²SCAN+U relaxation, 2 runs (18 atoms, spin-polarised): 13 s (18 k-points, 6 steps) and 28 s (24 k-points, 7 steps) on 16 vCPUs (Intel Xeon).", "r²SCAN+U single point (18 atoms, 24 k-points, light settings): 26 s on 4 vCPUs (Intel Xeon).", "r²SCAN+U single point with band energies, 2 runs (18 atoms, 144 k-points, spin-polarised): 12 s (bands at 3 k-points) and 23 s (bands at 38 k-points) on 16 vCPUs (Intel Xeon).", "r²SCAN+U single point with band energies (18 atoms, 18 k-points, bands at 7 k-points, spin-polarised): 25 s on 4 vCPUs (Intel Xeon).", "r²SCAN+U+SOC single point with band energies (18 atoms, 18 k-points, bands at 7 k-points): 12 s on 16 vCPUs (AMD EPYC).", "Together these used 86 vCPU-minutes."]}}